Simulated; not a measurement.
{"formula": "Y7Pd3", "space_group": "P6_3mc", "property": "Bader charges", "method": {"name": "r²SCAN, with Bader's analysis of the density", "program": "our DFT code", "known_error": "In our tests on over 100 crystals, our DFT code's and VASP's mean charges of an element differed by 0.01 e in the median, and by about 0.3 e at most, in perchlorates, where our DFT code's match a calculation with all the electrons."}, "notes": ["Sites are numbered by element in the order of the structure's list, and are given only where an element's atoms differ by 0.05 e or more.", "A Bader charge is not an oxidation state: in a salt it's usually smaller, and in an alloy it also counts how the atoms share the space.", "Our own script averages the atoms' charges, and gives any maximum of the density on a bond between two like atoms of a non-metal or metalloid to those atoms.", "Electrons between the atoms, as in an electride, count as an atom's unless the density has a maximum there.", "The remaining notes are on the crystal's structure and ground state.", "r²SCAN can give a metal moments that are too large, or that the real one lacks, and can choose the wrong order."], "values": {"mean_charges_e": {"Y": 1.1, "Pd": -2.57}, "charges_of_unlike_sites_e": {"Y1": 1.09, "Y2": 1.25, "Y3": 0.96}, "mean_basin_volumes_Å3": {"Y": 22.8, "Pd": 37.3}}, "structure": {"cell": {"a": 9.951, "c": 6.33}, "sites": [["Y", "2b", "1/3", "2/3", 0], ["Y", "6c", 0.1255, 0.8745, 0.1816], ["Y", "6c", 0.46, 0.54, 0.5015], ["Pd", "6c", 0.1901, 0.8099, 0.7597]], "relaxed_in": "r²SCAN", "starting_structure": "a calculated one from the Open Quantum Materials Database"}, "ground_state": {"method": "r²SCAN", "program": "our DFT code", "energy_above_hull_meV_per_atom": 6, "magnetic_order": "ferromagnetic"}, "run_times": {"this_property": ["Our DFT code, r²SCAN single point with Bader charges (20 atoms, 200 k-points, spin-polarised): 65 s on 16 vCPUs (AMD EPYC)."]}}